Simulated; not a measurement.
{"formula": "Sc4Ir3Zn", "space_group": "I4/mmm", "property": "optical response and colour of a metal", "method": {"name": "r²SCAN", "program": "dft", "known_error": "In our tests on 21 metals, its reflectance near 633 nm missed the measured one by 4 percentage points in the median, but by 19 to 28 in copper, TiN and AuAl₂, and in an earlier test by 38 in VN."}, "notes": ["The spectrum is that of independent particles, without local fields or spin–orbit coupling. The free electrons' damping isn't calculated, but taken as 0.1 eV. The transitions between bands are smeared by 0.1 eV, and their lifetimes, which would smooth peaks and dips, are left out.", "A reflectance is a flat surface's at normal incidence, and the colour is that of its mirror reflection in daylight. They and ε are means over polarisations. The film is free-standing and has that mean ε, and the sunlight is AM1.5G. The sphere is far smaller than the wavelength, and a value for a range is a mean over photon energy. The dip is the lowest clear local minimum from 390 to 750 nm, and its place is only rough.", "The lowest plasmon is taken as the first energy at which ε₁ rises through zero with an ε₂ under 2, or under 5 if that zero is sharp. The strongest peak of energy loss can lie far higher. Over 8 eV ε₁ often grazes zero, so the plasmon can be many eV wide, and another zero could have counted. Its energy hasn't been tested against measurement."], "values": {"unscreened_plasma_energy_of_free_electrons_eV": 3.75, "least_unscreened_plasma_energy_over_polarisations_eV": 3.64, "polarisation_of_plasmon_and_onset": "none, as they are those of the mean ε", "lowest_plasmon_eV": 13.51, "interband_onset_eV": null, "reflectance_percent": {"450 nm": 34, "550 nm": 41, "633 nm": 57, "650 nm": 59}, "permittivity_at_633_nm": {"ε1": -5.9, "ε2": 11}, "dip_in_reflectance": {"wavelength_nm": 460, "reflectance_percent": 33}, "interband_ε2": {"0.5 eV": 75, "0.75 eV": 54, "1 eV": 50, "1.25 eV": 42, "1.5 eV": 22, "2 eV": 10, "3 eV": 8.9, "5 eV": 16}, "plasmonic_quality_−ε1/ε2_at_633_nm": 0.53, "colour_CIELAB": {"L*": 72, "a*": 9, "b*": 12, "C*": 15}, "sunlight_absorbed_by_an_opaque_piece_percent": 42, "daylight_through_a_10_nm_film_percent": 43, "width_of_hyperbolic_range_eV": 0.0, "absorption_of_a_small_sphere_in_water_um2_per_um3": {"400 to 700 nm": 21, "700 to 1350 nm": 4.6}, "mean_interband_ε2_from_800_to_2500_nm": 47}, "structure": {"cell": {"a": 4.535, "c": 13.173}, "sites": [["Sc", "8g", 0, 0.5, 0.1267], ["Ir", "2a", 0, 0, 0], ["Ir", "4e", 0, 0, 0.2513], ["Zn", "2b", 0, 0, 0.5]], "relaxed_in": "r²SCAN", "starting_structure": "a calculated one from the Alexandria database"}, "ground_state": {"method": "r²SCAN", "program": "dft", "energy_above_hull_meV_per_atom": 15, "magnetic_order": "none"}, "notes_on_the_results": {"notes": ["The free electrons' plasma energy is 3.75 eV (3.6 across c and 4.0 along c). The mean ε₁ first rises through zero at 2.30 eV, but with an ε₂ of 8.6 that is too damped to count as a plasmon. The lowest zero that is sharp, or has little loss, is the plasmon at 13.51 eV.", "Up to 8 eV, the mean ε₂ of the transitions between bands has a local peak of 18 at 4.6 eV. It is already over 1 at 0.3 eV, the lowest energy that is looked at, so no onset is given. A clear window, in which it stays under 1 just above the plasmon, is looked for only where the plasmon lies under 5 eV.", "At 633 nm, depending on the polarisation, it reflects 54% across c and 63% along c, a contrast of 9 points.", "Between 0.5 and 5 eV, a small sphere of it in water absorbs with its most prominent peak at 2.22 eV, where its cross-section for each volume is 26 μm² per μm³ and ε is −2.2 + 9.0i for the polarisation that absorbs most. By 5 eV that cross-section has risen further, to 34. The sphere's plasmon needs ε₁ near −3.5 and a small ε₂.", "From 0.70 eV to 1.17 eV, ε₁ is negative for one polarisation and positive for another, and that is the widest of several such stretches. But to count as hyperbolic it has to be larger in size than ε₂ in both, and no such range is 0.05 eV wide. Within that stretch it comes nearest at 1.06 eV, where ε is −18 + 50i across c and 24 + 60i along c.", "The remaining notes are on the crystal's structure and ground state.", "The crystal lies 15 meV per atom above another structure of this formula, one built by analogy with a form of Sc₄Pt₃Zn, in space group R-3m."]}, "run_times": {"this_property": ["r²SCAN single point with independent-particle optics (8 atoms, 512 k-points, 131 bands, k·p interpolation between the k-points): 87 s on 4 vCPUs (AMD EPYC)."]}}